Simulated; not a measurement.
{"formula": "Ba5Nb3O3F20", "space_group": "P6_3/m", "property": "band gap and magnetic moments under pressure", "method": {"name": "r²SCAN, from cells of slightly less and more volume with the shape and atoms relaxed, at 0 K", "program": "dft", "known_error": "In our tests of r²SCAN on nine mostly stiff crystals without moments, the gap's dE/d ln V was on average 1.0 eV from the measured one and its dE/dP 7 meV per GPa, though a soft crystal's error per GPa can be many times that, and those tests say nothing of a magnet's slopes."}, "notes": ["The remaining notes are on the crystal's structure and ground state.", "Where the moments lie on non-metals, the gap in r²SCAN can be far narrower than a hybrid functional's.", "r²SCAN can choose the wrong magnetic order, or give one to a crystal that really has none."], "caution": "Some of these results are doubtful; see the notes after them.", "structure": {"cell": {"a": 11.837, "c": 7.898}, "sites": [["Ba", "2b", 0, 0, 0], ["Ba", "2c", "1/3", "2/3", 0.25], ["Ba", "6h", 0.4475, 0.0912, 0.25], ["Nb", "6h", 0.0462, 0.7177, 0.25], ["O", "6h", 0.418, 0.3064, 0.25], ["F", "4f", "1/3", "2/3", 0.6261], ["F", "6h", -0.0177, 0.8476, 0.25], ["F", "6h", 0.1581, 0.4067, 0.25], ["F", "12i", 0.0583, 0.7809, 0.0129], ["F", "12i", 0.1034, 0.6104, 0.0976]], "relaxed_in": "r²SCAN", "starting_structure": "a calculated one from the Materials Project"}, "values": {"gap_slope_with_pressure_meV_per_GPa": 8.2, "gap_slope_with_log_volume_eV": -0.44, "least_direct_gap_slope_with_log_volume_eV": -0.1, "log_moment_slope_with_log_volume": null, "hydrostatic_bulk_modulus_GPa": 53.5}, "ground_state": {"method": "r²SCAN", "program": "dft", "energy_above_hull_meV_per_atom": 52, "band_gap_eV": 1.36, "magnetic_order": "ferromagnetic", "kind_of_order_is_decided_in_this_method": false}, "notes_on_the_results": {"notes": ["With 2% less and more volume (steps of 0.02 in ln V), and the shape and atoms relaxed, in the same magnetic order, the pressure changes by +1.13 and −1.01 GPa, which is a bulk modulus of 53.5 GPa. Each 1% of volume changes a by 0.34% and c by 0.32%.", "The r²SCAN gap changes by +9 meV when squeezed and by −8 meV when stretched, so dE/d ln V is −0.44 eV and dE/dP is 8.2 meV per GPa.", "The least direct gap changes by +1 meV when squeezed and by −3 meV when stretched, so its dE/d ln V is −0.10 eV and its dE/dP is 1.8 meV per GPa. The two sides differ, so that slope is rough.", "The moments are too weak for a slope, at 0.036 μB per atom. From the squeezed cell to the stretched one, the integral of the spin density's size is 0.036, 0.036 and 0.036 μB per atom.", "A slope of under 1 eV in the volume is within the method's error, so even its sign is unsure.", "The remaining notes are on the crystal's structure and ground state.", "The magnetic order is undecided, since the lowest states are too close to rank with confidence.", "The gap depends on the order: in r²SCAN and on the same k-points, another state, with opposed spins and no net moment, has a gap that is 0.11 eV wider."]}, "run_times": {"this_property": ["r²SCAN relaxation in a fixed cell, 5 runs (62 atoms, 80 k-points, spin-polarised): from 48 s (4 steps) to 4.1 min (7 steps) on 16 vCPUs, summing to 14 min.", "r²SCAN single point with band energies, 3 runs (62 atoms, 80 k-points, spin-polarised): from 83 s (bands at 25 k-points) to 1.9 min (bands at 23 k-points) on 16 vCPUs (Intel Xeon), summing to 5.0 min.", "Together these used 5.0 vCPU-hours."]}}